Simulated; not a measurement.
{"formula": "Fe3Pt", "space_group": "P4/mmm", "property": "relaxed structure and ground state", "method": {"name": "MS2", "program": "VASP 6.6.1", "in_general": "The crystal is relaxed with density functional theory in VASP, a plane-wave PAW code, using MS2, a meta-GGA functional, with spin. DFT starts from a learned potential's guess (PET-MAD or PET-OMat) where that lies near the starting structure, and from the starting structure too where the guess goes far. A few collinear magnetic orders are tried wherever a moment survives, and the relaxation keeps the starting symmetry unless such an order lowers it. All this is at 0 K, for perfectly ordered crystals, without zero-point energy, spin–orbit coupling, a Hubbard U or long-range dispersion forces. VASP gives the energies, forces and stresses, and our own optimiser moves the atoms and the cell, with the stress corrected for the finite cutoff. In our tests, runs on one structure settled in states up to 0.17 eV per atom apart, and volumes were up to 8% too small.", "caveats": ["In our tests on magnetic metals, MS2's runs in VASP on one structure settled in states up to 0.17 eV per atom apart."]}, "structure": {"cell": {"a": 3.612, "c": 3.843}, "sites": [["Fe", "1a", 0, 0, 0], ["Fe", "2e", 0, 0.5, 0.5], ["Pt", "1c", 0.5, 0.5, 0]], "relaxed_in": "MS2", "starting_structure": "a measured one from the Crystallography Open Database", "before_relaxation": {"space_group": "Pm-3m", "cell": {"a": 3.73}, "sites": [["Fe", "3c", 0, 0.5, 0.5], ["Pt", "1a", 0, 0, 0]]}}, "values": {"volume_Å3_per_atom": 12.53, "density_g_per_cm3": 12.01, "formation_energy_eV_per_atom": -0.125, "band_gap_eV": 0.0, "magnetic_order": "ferrimagnetic", "net_spin_moment_μB_per_formula_unit": 3.44, "largest_atomic_spin_moment_μB": 2.72}, "measured": ["Measured at an unlisted temperature, in space group Pm-3m: a = 3.730 Å (Buschow et al., Journal of Magnetism and Magnetic Materials 38, 1, 1983; COD 1523353). The relaxed volume is 3.4% smaller. The relaxed crystal is less symmetric than the measured one: its cell's shape differs by strains of up to 4.1%."], "notes_on_the_results": {"notes": ["Relaxed Fe₃Pt: space group P4/mmm, 4 atoms in the primitive cell, 12.53 Å³ per atom, 12.01 g/cm³", "The crystal began in space group Pm-3m with 4 atoms in the primitive cell, and lost some of that symmetry.", "Neighbours: Fe1 has 4 Pt at 2.55 Å and 8 Fe at 2.64 Å [cuboctahedron]. Fe2 has 8 Fe (4 at 2.55 and 4 at 2.64 Å) and 4 Pt at 2.64 Å [cuboctahedron]. Pt has 12 Fe (4 at 2.55 and 8 at 2.64 Å) [cuboctahedron]. The shortest Pt–Pt distance is 3.61 Å.", "Formation energy: −0.125 eV per atom, from ferromagnetic bcc Fe (space group Im-3m) and fcc Pt (space group Fm-3m).", "Magnetism: ferrimagnetic, with a net moment of 3.44 μB per formula unit (μ₀M = 0.800 T). Spins are parallel out to 2.55 Å, and opposed in all of the Fe1–Fe2 pairs at 2.64 Å and in none of the Fe1–Fe1 pairs at 3.61 Å. The moments within atomic spheres, whose radii are about 0.4 of each atom's shortest bond and so grow with it, are Fe2 2.72, Fe1 −1.92, Pt 0.11 μB.", "This is the lowest state found from eight collinear starts. On the structure to which parallel spins first relaxed, rougher runs with fewer k-points give the states these energies in meV per Fe, by the share of Fe–Fe pairs that are opposed: this order (2/3 at 2.62 Å and none at 3.70 Å), −54; parallel, 0; 2/3 at 2.62 Å and 1/3 at 3.70 Å, +36; 1/3 at 2.62 Å and 1/3 at 3.70 Å, +40. With each relaxed and with the full k-points, this state lies 65 meV per Fe below parallel spins. The list leaves out further states, from +50 up.", "Parallel spins gain 13.8 meV per Fe by a distortion that changes the crystal's symmetry, to which an opposed order led, and the comparison allows for that.", "Band gap (MS2): none, so it is a metal. The density of states at the Fermi level, averaged over about 0.1 eV, is 0.46 per eV per atom. Its spin polarisation is 27%, in favour of the minority spin."]}, "run_times": {"this_calculation": ["VASP, MS2 single point, 11 runs (light settings): from 74 s (4 atoms, 500 k-points) to 29 min (8 atoms, 250 k-points, spin-polarised) on 4 vCPUs, summing to 84 min.", "The learned potential PET-OMat, finite-difference Hessian to precondition DFT's relaxation, 7 runs: from 7 s (4 atoms) to 10 s (8 atoms) on 4 vCPUs (AMD EPYC), summing to 58 s.", "VASP, MS2 relaxation, 7 runs (spin-polarised): from 5.0 min (4 atoms, 500 k-points, 3 steps) to 70 min (8 atoms, 180 k-points, 7 steps) on 16 vCPUs (AMD EPYC), summing to 2.6 h.", "VASP, MS2 single point with band energies (4 atoms, 2,178 k-points, bands at 228 k-points, spin-polarised): 15 min on 16 vCPUs (AMD EPYC).", "Together these used 52 vCPU-hours."]}}